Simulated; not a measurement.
{"material": "WNi₄ on β-Ga₂O₃(001)", "family": "contacts to zinc oxide and gallium oxide", "design": {"semiconductor": "beta-Ga2O3", "face": "(001)", "contact": "WNi4"}, "name": "WNi₄ on β-Ga₂O₃(001)", "semiconductor": "beta-Ga2O3", "semiconductor_face": "(001)", "contact": "WNi4", "contact_structure": "relaxed from COD 1523560", "contact_space_group": "I4/m", "spin": "none, so any magnetic order is left out", "terminating_element": null, "segregated_element": null, "method": "Periodic cells of alternating semiconductor and contact, each with two interfaces and its own orientation of the contact, which takes the strain. The learned potential PET-MAD chose each cell's endings and arrangement. The DFT code then relaxed all but the semiconductor's middle in r²SCAN (PAW, 480 eV). A barrier joins r²SCAN's Fermi level to the bulk's HSE06 band edges through the electrostatic potential in that middle. It and the interface energy are means of the cell's two interfaces. The interface energy is against the bulk semiconductor and the strained contact, whose strain energy is the learned potential's, at the chemical potentials given, which are in the middle of any range that is left free, and against the pure element for any added atoms. That with no reservoir has each cell at the potentials that favour it least, of those that the two crystals allow. A relaxation has settled once its forces are under 0.12 eV/Å and the next step promises under 0.03 eV, or once they are under 0.35 eV/Å and two steps have gained under 0.03 eV.", "check_against_measurements": {"summary": "This method failed its comparison with measurements on such contacts. Against published electron barriers of 28 contacts on ZnO and β-Ga₂O₃, it was 0.57 eV off (root mean square), and 0.28 eV too low on average. The difference between two contacts was 0.75 eV off, which is worse than the 0.25 eV of predicting none, as it makes barriers vary with the metal far more than measured ones do. Compounds and interface energies are unchecked. That comparison came before the search was made to favour stoichiometric faces, and a rerun of most of its cases was still worse than predicting none. The calculated gaps of ZnO and β-Ga₂O₃ are only 2.50 and 4.19 eV, against a measured 3.35 (as quoted in Allen's thesis, University of Canterbury, 2008) and 4.88 (as quoted by Mock et al., Physical Review B 96, 245205, 2017), so hole barriers are probably too low. So these values are this method's, and aren't known to be a real contact's.", "properties": {}}, "notes": ["every interface is clean and at 0 K; the search lets the outer 3 to 4 Å of each crystal mix, which for a reactive metal can take up most or all of the contact, as that may be only 11 Å thick", "the search is short and can miss the lowest arrangement, and the barriers have no image lowering or band bending", "the k-mesh is shifted to leave out the zone's centre, so states at a band's very edge aren't sampled; a negative barrier means that the Fermi level lies in the band, and its size is rough", "in choosing the cells, any more or less O than a stoichiometric face has was priced at whichever end of the semiconductor's range of chemical potentials favours it least"], "caution": "Some of these results are doubtful; see the notes after them.", "electron_barrier_eV": 0.85, "hole_barrier_eV": 3.34, "hse06_band_gap_eV": 4.19, "interface_energy_J_per_m2": 2.16, "interface_energy_with_no_reservoir_J_per_m2": 2.21, "values_are": "means over the cells", "cells_without_a_result": 0, "barrier_standard_error_eV": 0.19, "barrier_standard_error_is": "from the 0.27 eV by which such a contact's cells usually scatter", "chemical_potentials_against_the_elements_eV": {"Ga": -2.61, "O": -1.74, "W": -0.15, "Ni": -0.04}, "cells": [{"contact_face": "(110)", "contact_strains_percent": [4.0, -5.0], "area_angstrom2": 55.9, "formula": "Ga48Ni56O72W12", "electron_barrier_eV": 0.84, "hole_barrier_eV": 3.34, "interface_energy_J_per_m2": 2.13, "k_mesh": [4, 4, 1], "largest_force_eV_per_angstrom": 0.083, "relaxation_settled": true, "thickest_mixed_layer_angstrom": 0.0, "contact_atoms": 68, "contact_atoms_over_3.6_angstrom_from_the_semiconductors": 44, "structure_from_the_learned_potential": {"lattice_angstrom": [[-1.519, 6.128, 0.0], [-9.115, 0.0, 0.0], [1.928, 2.158, 36.526]], "species": ["Ni", "Ni", "Ni", "Ni", "W", "W", "W", "W", "Ni", "Ni", "Ni", "Ni", "Ni", "Ni", "Ni", "Ni", "Ni", "Ni", "Ni", "Ni", "O", "O", "O", "Ga", "Ga", "Ga", "O", "O", "O", "Ga", "Ga", "Ga", "O", "O", "O", "O", "O", "O", "Ga", "Ga", "Ga", "O", "O", "O", "Ga", "Ga", "Ga", "O", "O", "O", "O", "O", "O", "Ga", "Ga", "Ga", "O", "O", "O", "Ga", "Ga", "Ga", "O", "O", "O", "O", "O", "O", "Ga", "Ga", "Ga", "O", "O", "O", "Ga", "Ga", "Ga", "O", "O", "O", "O", "O", "O", "Ga", "Ga", "Ga", "O", "O", "O", "Ga", "Ga", "Ga", "O", "O", "O", "O", "O", "O", "Ga", "Ga", "Ga", "O", "O", "O", "Ga", "Ga", "Ga", "O", "O", "O", "O", "O", "O", "Ga", "Ga", "Ga", "O", "O", "O", "Ga", "Ga", "Ga", "O", "O", "O", "O", "O", "O", "Ga", "Ga", "Ga", "O", "O", "O", "Ga", "Ga", "Ga", "O", "O", "O", "Ni", "Ni", "Ni", "Ni", "Ni", "Ni", "Ni", "Ni", "Ni", "Ni", "Ni", "Ni", "W", "W", "W", "W", "Ni", "Ni", "Ni", "Ni", "Ni", "Ni", "Ni", "Ni", "Ni", "Ni", "Ni", "Ni", "Ni", "Ni", "Ni", "Ni", "W", "W", "W", "W", "Ni", "Ni", "Ni", "Ni", "Ni", "Ni", "Ni", "Ni", "Ni", "Ni", "Ni", "Ni"], "cartesian_positions_angstrom": [[-8.534, 4.246, -15.036], [-3.97, 4.263, -15.0], [-0.938, 1.234, -15.0], [-5.433, 1.244, -14.971], [-6.222, 5.166, -14.229], [-1.674, 5.181, -14.197], [-7.776, 2.1, -14.189], [-3.183, 2.154, -14.123], [-8.457, 6.076, -13.529], [-3.965, 6.078, -13.44], [-0.903, 3.064, -13.338], [-5.457, 3.024, -13.324], [-7.726, 3.929, -12.62], [-9.338, 0.854, -12.6], [-4.72, 0.863, -12.54], [-3.142, 3.99, -12.466], [-6.961, 1.642, -11.875], [-9.731, 4.938, -11.865], [-5.527, 4.859, -11.841], [-2.356, 1.741, -11.797], [-1.514, 0.305, -10.742], [-4.53, 0.172, -10.728], [-7.629, 0.208, -10.71], [-4.569, 3.386, -10.316], [-7.63, 3.47, -10.269], [-1.466, 3.487, -10.234], [-3.02, 2.365, -9.967], [-6.104, 2.306, -9.974], [-9.107, 2.436, -9.755], [-9.151, 0.544, -9.462], [-3.011, 0.42, -9.452], [-6.068, 0.446, -9.434], [-7.582, 4.706, -8.854], [-4.55, 4.657, -8.858], [-1.547, 4.741, -8.827], [-4.539, 0.619, -8.129], [-7.59, 0.622, -8.1], [-1.541, 0.629, -8.086], [-3.037, 4.838, -7.419], [-6.068, 4.82, -7.421], [-9.129, 4.853, -7.406], [-6.074, 2.915, -7.163], [-3.039, 2.929, -7.151], [-9.118, 2.955, -7.075], [-4.553, 1.951, -6.797], [-7.601, 1.962, -6.789], [-1.521, 1.966, -6.779], [-1.527, 5.215, -6.264], [-7.587, 5.199, -6.279], [-4.56, 5.192, -6.276], [-7.593, 1.477, -5.032], [-4.557, 1.481, -5.038], [-1.523, 1.475, -5.026], [-1.519, 4.751, -4.484], [-7.596, 4.751, -4.484], [-4.557, 4.751, -4.484], [-9.115, 3.757, -4.196], [-6.076, 3.757, -4.196], [-3.038, 3.757, -4.196], [-9.115, 1.848, -3.866], [-6.076, 1.848, -3.866], [-3.038, 1.848, -3.866], [-1.519, 6.085, -3.178], [-7.596, 6.085, -3.178], [-4.557, 6.085, -3.178], [-7.596, 2.013, -2.462], [-4.557, 2.013, -2.462], [-1.519, 2.013, -2.462], [-7.596, 0.123, -1.775], [-4.557, 0.123, -1.775], [-1.519, 0.123, -1.775], [-9.115, 4.341, -1.445], [-6.076, 4.341, -1.445], [-3.038, 4.341, -1.445], [-7.596, 3.348, -1.156], [-4.557, 3.348, -1.156], [-1.519, 3.348, -1.156], [-9.115, 0.476, -0.616], [-6.076, 0.476, -0.616], [-3.038, 0.476, -0.616], [-7.596, 2.88, 0.616], [-4.557, 2.88, 0.616], [-1.519, 2.88, 0.616], [-9.115, 0.008, 1.156], [-6.076, 0.008, 1.156], [-3.038, 0.008, 1.156], [-9.115, 5.143, 1.445], [-6.076, 5.143, 1.445], [-3.038, 5.143, 1.445], [-9.115, 3.233, 1.775], [-6.076, 3.233, 1.775], [-3.038, 3.233, 1.775], [-9.115, 1.343, 2.462], [-6.076, 1.343, 2.462], [-3.038, 1.343, 2.462], [-7.596, 3.399, 3.178], [-4.557, 3.399, 3.178], [-1.519, 3.399, 3.178], [-7.596, 1.509, 3.866], [-4.557, 1.509, 3.866], [-1.519, 1.509, 3.866], [-9.115, 5.727, 4.196], [-6.076, 5.727, 4.196], [-3.038, 5.727, 4.196], [-7.596, 4.734, 4.484], [-4.557, 4.734, 4.484], [-1.519, 4.734, 4.484], [-9.111, 1.883, 5.027], [-6.077, 1.877, 5.038], [-3.041, 1.88, 5.032], [-7.594, 4.294, 6.277], [-4.567, 4.285, 6.279], [-1.511, 4.269, 6.264], [-9.112, 1.391, 6.779], [-3.032, 1.394, 6.788], [-6.08, 1.405, 6.797], [-1.514, 0.402, 7.073], [-7.594, 0.427, 7.15], [-4.559, 0.44, 7.16], [-3.025, 4.632, 7.405], [-6.086, 4.662, 7.421], [-9.117, 4.647, 7.42], [-9.094, 2.727, 8.087], [-3.043, 2.735, 8.098], [-6.097, 2.738, 8.126], [-1.491, 4.742, 8.827], [-4.572, 4.778, 8.851], [-7.606, 4.828, 8.863], [-4.568, 2.911, 9.431], [-7.626, 2.939, 9.454], [-1.485, 2.81, 9.462], [-1.527, 0.915, 9.749], [-4.528, 1.051, 9.966], [-7.61, 0.991, 9.962], [-1.569, 6.0, 10.23], [-4.525, 6.015, 10.263], [-7.577, 6.101, 10.316], [-3.005, 3.153, 10.706], [-6.102, 3.182, 10.726], [-9.125, 3.043, 10.748], [-8.251, 1.607, 11.797], [-6.603, 4.627, 11.84], [-2.404, 4.542, 11.865], [-3.654, 1.716, 11.878], [-8.981, 5.489, 12.466], [-5.894, 2.494, 12.539], [-1.264, 2.503, 12.594], [-4.404, 5.554, 12.614], [-5.15, 0.333, 13.325], [-0.593, 0.286, 13.338], [-8.16, 3.401, 13.442], [-3.675, 3.408, 13.532], [-7.426, 1.197, 14.122], [-2.833, 1.256, 14.184], [-1.339, 4.298, 14.194], [-5.906, 4.316, 14.229], [-5.177, 2.111, 14.974], [-0.557, 2.119, 14.998], [-8.158, 5.217, 15.001], [-3.596, 5.239, 15.036], [-7.407, 3.056, 15.83], [-2.831, 3.081, 15.863], [-5.873, 6.153, 15.844], [-10.429, 6.138, 15.839], [-6.645, 0.91, 16.61], [-2.068, 0.927, 16.64], [-5.109, 3.976, 16.613], [-9.666, 3.976, 16.616], [-8.918, 1.846, 17.45], [-4.359, 1.851, 17.448], [-7.39, 4.91, 17.432], [-2.83, 4.922, 17.462], [-9.657, 5.819, 18.262], [-5.1, 5.82, 18.263], [-6.623, 2.749, 18.246], [-2.058, 2.762, 18.278], [-5.852, 0.591, 19.063], [-1.292, 0.602, 19.093], [-4.323, 3.662, 19.078], [-8.878, 3.665, 19.075], [-8.129, 1.536, 19.909], [-3.57, 1.538, 19.913], [-6.612, 4.586, 19.885], [-2.035, 4.602, 19.916], [-8.886, 5.502, 20.686], [-4.326, 5.489, 20.682], [-5.85, 2.433, 20.662], [-1.273, 2.456, 20.696]]}, "structure_relaxed_in_r2scan": {"lattice_angstrom": [[-1.519, 6.128, 0.0], [-9.115, 0.0, 0.0], [1.96, 2.24, 36.563]], "species": ["Ni", "Ni", "Ni", "Ni", "W", "W", "W", "W", "Ni", "Ni", "Ni", "Ni", "Ni", "Ni", "Ni", "Ni", "Ni", "Ni", "Ni", "Ni", "O", "O", "O", "Ga", "Ga", "Ga", "O", "O", "O", "Ga", "Ga", "Ga", "O", "O", "O", "O", "O", "O", "Ga", "Ga", "Ga", "O", "O", "O", "Ga", "Ga", "Ga", "O", "O", "O", "O", "O", "O", "Ga", "Ga", "Ga", "O", "O", "O", "Ga", "Ga", "Ga", "O", "O", "O", "O", "O", "O", "Ga", "Ga", "Ga", "O", "O", "O", "Ga", "Ga", "Ga", "O", "O", "O", "O", "O", "O", "Ga", "Ga", "Ga", "O", "O", "O", "Ga", "Ga", "Ga", "O", "O", "O", "O", "O", "O", "Ga", "Ga", "Ga", "O", "O", "O", "Ga", "Ga", "Ga", "O", "O", "O", "O", "O", "O", "Ga", "Ga", "Ga", "O", "O", "O", "Ga", "Ga", "Ga", "O", "O", "O", "O", "O", "O", "Ga", "Ga", "Ga", "O", "O", "O", "Ga", "Ga", "Ga", "O", "O", "O", "Ni", "Ni", "Ni", "Ni", "Ni", "Ni", "Ni", "Ni", "Ni", "Ni", "Ni", "Ni", "W", "W", "W", "W", "Ni", "Ni", "Ni", "Ni", "Ni", "Ni", "Ni", "Ni", "Ni", "Ni", "Ni", "Ni", "Ni", "Ni", "Ni", "Ni", "W", "W", "W", "W", "Ni", "Ni", "Ni", "Ni", "Ni", "Ni", "Ni", "Ni", "Ni", "Ni", "Ni", "Ni"], "cartesian_positions_angstrom": [[-8.551, 4.205, -15.055], [-3.984, 4.213, -15.009], [-0.958, 1.187, -15.011], [-5.441, 1.2, -14.977], [-6.253, 5.107, -14.264], [-1.7, 5.137, -14.236], [-7.795, 2.059, -14.239], [-3.202, 2.097, -14.162], [-8.466, 6.043, -13.54], [-3.983, 6.025, -13.432], [-0.926, 3.051, -13.348], [-5.479, 2.988, -13.316], [-7.772, 3.885, -12.636], [-9.343, 0.838, -12.649], [-4.731, 0.824, -12.568], [-3.167, 3.922, -12.499], [-6.999, 1.636, -11.889], [-9.757, 4.928, -11.87], [-5.601, 4.826, -11.84], [-2.332, 1.725, -11.81], [-1.507, 0.329, -10.697], [-4.512, 0.17, -10.727], [-7.637, 0.209, -10.704], [-4.559, 3.407, -10.317], [-7.618, 3.475, -10.289], [-1.474, 3.49, -10.23], [-3.028, 2.37, -9.939], [-6.091, 2.307, -9.982], [-9.099, 2.462, -9.722], [-9.146, 0.565, -9.456], [-3.005, 0.434, -9.453], [-6.058, 0.45, -9.455], [-7.579, 4.716, -8.849], [-4.542, 4.675, -8.828], [-1.542, 4.75, -8.802], [-4.54, 0.63, -8.119], [-7.584, 0.637, -8.094], [-1.533, 0.644, -8.064], [-3.034, 4.857, -7.422], [-6.064, 4.839, -7.43], [-9.126, 4.868, -7.421], [-6.072, 2.934, -7.142], [-3.037, 2.948, -7.117], [-9.114, 2.974, -7.043], [-4.552, 1.964, -6.802], [-7.598, 1.976, -6.794], [-1.517, 1.985, -6.776], [-1.522, 5.222, -6.251], [-7.584, 5.203, -6.271], [-4.56, 5.202, -6.262], [-7.591, 1.497, -5.026], [-4.558, 1.499, -5.032], [-1.522, 1.493, -5.016], [-1.519, 4.751, -4.484], [-7.596, 4.751, -4.484], [-4.557, 4.751, -4.484], [-9.115, 3.757, -4.196], [-6.076, 3.757, -4.196], [-3.038, 3.757, -4.196], [-9.115, 1.848, -3.866], [-6.076, 1.848, -3.866], [-3.038, 1.848, -3.866], [-1.519, 6.085, -3.178], [-7.596, 6.085, -3.178], [-4.557, 6.085, -3.178], [-7.596, 2.013, -2.462], [-4.557, 2.013, -2.462], [-1.519, 2.013, -2.462], [-7.596, 0.123, -1.775], [-4.557, 0.123, -1.775], [-1.519, 0.123, -1.775], [-9.115, 4.341, -1.445], [-6.076, 4.341, -1.445], [-3.038, 4.341, -1.445], [-7.596, 3.348, -1.156], [-4.557, 3.348, -1.156], [-1.519, 3.348, -1.156], [-9.115, 0.476, -0.616], [-6.076, 0.476, -0.616], [-3.038, 0.476, -0.616], [-7.596, 2.88, 0.616], [-4.557, 2.88, 0.616], [-1.519, 2.88, 0.616], [-9.115, 0.008, 1.156], [-6.076, 0.008, 1.156], [-3.038, 0.008, 1.156], [-9.115, 5.143, 1.445], [-6.076, 5.143, 1.445], [-3.038, 5.143, 1.445], [-9.115, 3.233, 1.775], [-6.076, 3.233, 1.775], [-3.038, 3.233, 1.775], [-9.115, 1.343, 2.462], [-6.076, 1.343, 2.462], [-3.038, 1.343, 2.462], [-7.596, 3.399, 3.178], [-4.557, 3.399, 3.178], [-1.519, 3.399, 3.178], [-7.596, 1.509, 3.866], [-4.557, 1.509, 3.866], [-1.519, 1.509, 3.866], [-9.115, 5.727, 4.196], [-6.076, 5.727, 4.196], [-3.038, 5.727, 4.196], [-7.596, 4.734, 4.484], [-4.557, 4.734, 4.484], [-1.519, 4.734, 4.484], [-9.112, 1.861, 5.017], [-6.076, 1.854, 5.032], [-3.042, 1.857, 5.026], [-7.593, 4.278, 6.261], [-4.568, 4.277, 6.27], [-1.515, 4.257, 6.25], [-9.117, 1.365, 6.776], [-3.036, 1.372, 6.793], [-6.082, 1.385, 6.801], [-1.519, 0.375, 7.043], [-7.596, 0.402, 7.116], [-4.562, 0.415, 7.141], [-3.026, 4.609, 7.42], [-6.088, 4.637, 7.429], [-9.118, 4.62, 7.422], [-9.1, 2.704, 8.064], [-3.049, 2.711, 8.093], [-6.093, 2.719, 8.117], [-1.496, 4.725, 8.801], [-4.572, 4.759, 8.846], [-7.61, 4.8, 8.828], [-4.575, 2.896, 9.452], [-7.628, 2.914, 9.452], [-1.487, 2.781, 9.454], [-1.534, 0.884, 9.719], [-4.541, 1.039, 9.978], [-7.604, 0.977, 9.935], [-1.564, 5.986, 10.229], [-4.534, 5.999, 10.286], [-7.592, 6.067, 10.318], [-2.997, 3.136, 10.7], [-6.12, 3.175, 10.724], [-9.127, 3.014, 10.698], [-8.29, 1.615, 11.806], [-6.545, 4.647, 11.838], [-2.388, 4.541, 11.868], [-3.629, 1.708, 11.886], [-8.975, 5.548, 12.497], [-5.896, 2.518, 12.564], [-1.278, 2.504, 12.643], [-4.373, 5.585, 12.632], [-5.145, 0.355, 13.313], [-0.583, 0.29, 13.345], [-8.161, 3.443, 13.429], [-3.679, 3.427, 13.537], [-7.423, 1.243, 14.159], [-2.829, 1.283, 14.234], [-1.33, 4.33, 14.233], [-5.891, 4.362, 14.26], [-5.184, 2.142, 14.974], [-0.552, 2.153, 15.007], [-8.161, 5.254, 15.006], [-3.593, 5.264, 15.051], [-7.395, 3.094, 15.83], [-2.814, 3.109, 15.876], [-5.865, 6.189, 15.856], [-10.418, 6.17, 15.844], [-6.642, 0.94, 16.635], [-2.053, 0.951, 16.668], [-5.105, 4.003, 16.637], [-9.658, 4.007, 16.64], [-8.902, 1.877, 17.46], [-4.343, 1.88, 17.462], [-7.379, 4.937, 17.439], [-2.816, 4.946, 17.476], [-9.649, 5.853, 18.28], [-5.092, 5.854, 18.28], [-6.616, 2.785, 18.26], [-2.049, 2.794, 18.299], [-5.849, 0.633, 19.083], [-1.286, 0.642, 19.12], [-4.323, 3.699, 19.098], [-8.878, 3.701, 19.099], [-8.122, 1.572, 19.919], [-3.56, 1.577, 19.922], [-6.612, 4.628, 19.891], [-2.023, 4.638, 19.924], [-8.881, 5.537, 20.716], [-4.319, 5.519, 20.704], [-5.852, 2.471, 20.684], [-1.27, 2.485, 20.729]]}}, {"contact_face": "(110)", "contact_strains_percent": [4.0, -5.0], "area_angstrom2": 55.9, "formula": "Ga48Ni56O72W12", "electron_barrier_eV": 0.85, "hole_barrier_eV": 3.33, "interface_energy_J_per_m2": 2.2, "k_mesh": [4, 4, 1], "largest_force_eV_per_angstrom": 0.078, "relaxation_settled": true, "thickest_mixed_layer_angstrom": 0.0, "contact_atoms": 68, "contact_atoms_over_3.6_angstrom_from_the_semiconductors": 44, "structure_from_the_learned_potential": {"lattice_angstrom": [[-1.519, 6.128, 0.0], [-9.115, 0.0, 0.0], [2.345, 0.389, 36.533]], "species": ["Ni", "Ni", "Ni", "Ni", "W", "W", "W", "W", "Ni", "Ni", "Ni", "Ni", "Ni", "Ni", "Ni", "Ni", "Ni", "Ni", "Ni", "Ni", "O", "O", "O", "Ga", "Ga", "Ga", "O", "O", "O", "Ga", "Ga", "Ga", "O", "O", "O", "O", "O", "O", "Ga", "Ga", "Ga", "O", "O", "O", "Ga", "Ga", "Ga", "O", "O", "O", "O", "O", "O", "Ga", "Ga", "Ga", "O", "O", "O", "Ga", "Ga", "Ga", "O", "O", "O", "O", "O", "O", "Ga", "Ga", "Ga", "O", "O", "O", "Ga", "Ga", "Ga", "O", "O", "O", "O", "O", "O", "Ga", "Ga", "Ga", "O", "O", "O", "Ga", "Ga", "Ga", "O", "O", "O", "O", "O", "O", "Ga", "Ga", "Ga", "O", "O", "O", "Ga", "Ga", "Ga", "O", "O", "O", "O", "O", "O", "Ga", "Ga", "Ga", "O", "O", "O", "Ga", "Ga", "Ga", "O", "O", "O", "O", "O", "O", "Ga", "Ga", "Ga", "O", "O", "O", "Ga", "Ga", "Ga", "O", "O", "O", "Ni", "Ni", "Ni", "Ni", "Ni", "Ni", "Ni", "Ni", "Ni", "Ni", "Ni", "Ni", "W", "W", "W", "W", "Ni", "Ni", "Ni", "Ni", "Ni", "Ni", "Ni", "Ni", "Ni", "Ni", "Ni", "Ni", "Ni", "Ni", "Ni", "Ni", "W", "W", "W", "W", "Ni", "Ni", "Ni", "Ni", "Ni", "Ni", "Ni", "Ni", "Ni", "Ni", "Ni", "Ni"], "cartesian_positions_angstrom": [[-8.041, 2.41, -15.039], [-3.459, 2.434, -15.039], [-6.527, 5.425, -15.006], [-1.979, 5.448, -14.961], [-5.789, 1.482, -14.214], [-8.806, 4.54, -14.187], [-4.248, 4.553, -14.178], [-1.232, 1.487, -14.174], [-3.528, 0.61, -13.512], [-8.071, 0.602, -13.476], [-6.59, 3.584, -13.317], [-1.958, 3.658, -13.312], [-4.285, 2.747, -12.629], [-7.232, 5.816, -12.605], [-8.891, 2.735, -12.551], [-2.722, 5.762, -12.505], [-5.169, 4.918, -11.899], [-2.144, 1.757, -11.872], [-6.816, 1.69, -11.82], [-9.42, 4.943, -11.785], [-1.522, 0.262, -10.741], [-4.558, 0.059, -10.702], [-7.574, 0.286, -10.672], [-7.711, 3.505, -10.326], [-1.423, 3.474, -10.253], [-4.573, 3.398, -10.242], [-6.14, 2.36, -9.987], [-2.997, 2.388, -9.982], [-9.108, 2.399, -9.691], [-3.062, 0.445, -9.475], [-9.124, 0.526, -9.45], [-6.046, 0.442, -9.423], [-1.542, 4.743, -8.86], [-7.594, 4.685, -8.846], [-4.543, 4.666, -8.829], [-1.552, 0.626, -8.116], [-4.548, 0.637, -8.122], [-7.58, 0.61, -8.08], [-3.043, 4.843, -7.422], [-6.072, 4.817, -7.42], [-9.118, 4.844, -7.403], [-6.075, 2.915, -7.158], [-3.037, 2.931, -7.155], [-9.122, 2.953, -7.054], [-1.523, 1.955, -6.791], [-7.601, 1.96, -6.787], [-4.552, 1.96, -6.785], [-1.53, 5.212, -6.273], [-7.581, 5.2, -6.275], [-4.564, 5.197, -6.273], [-7.592, 1.475, -5.029], [-4.557, 1.48, -5.034], [-1.525, 1.472, -5.032], [-1.519, 4.751, -4.484], [-7.596, 4.751, -4.484], [-4.557, 4.751, -4.484], [-9.115, 3.757, -4.196], [-6.076, 3.757, -4.196], [-3.038, 3.757, -4.196], [-9.115, 1.848, -3.866], [-6.076, 1.848, -3.866], [-3.038, 1.848, -3.866], [-1.519, 6.085, -3.178], [-7.596, 6.085, -3.178], [-4.557, 6.085, -3.178], [-7.596, 2.013, -2.462], [-4.557, 2.013, -2.462], [-1.519, 2.013, -2.462], [-7.596, 0.123, -1.775], [-4.557, 0.123, -1.775], [-1.519, 0.123, -1.775], [-9.115, 4.341, -1.445], [-6.076, 4.341, -1.445], [-3.038, 4.341, -1.445], [-7.596, 3.348, -1.156], [-4.557, 3.348, -1.156], [-1.519, 3.348, -1.156], [-9.115, 0.476, -0.616], [-6.076, 0.476, -0.616], [-3.038, 0.476, -0.616], [-7.596, 2.88, 0.616], [-4.557, 2.88, 0.616], [-1.519, 2.88, 0.616], [-9.115, 0.008, 1.156], [-6.076, 0.008, 1.156], [-3.038, 0.008, 1.156], [-9.115, 5.143, 1.445], [-6.076, 5.143, 1.445], [-3.038, 5.143, 1.445], [-9.115, 3.233, 1.775], [-6.076, 3.233, 1.775], [-3.038, 3.233, 1.775], [-9.115, 1.343, 2.462], [-6.076, 1.343, 2.462], [-3.038, 1.343, 2.462], [-7.596, 3.399, 3.178], [-4.557, 3.399, 3.178], [-1.519, 3.399, 3.178], [-7.596, 1.509, 3.866], [-4.557, 1.509, 3.866], [-1.519, 1.509, 3.866], [-9.115, 5.727, 4.196], [-6.076, 5.727, 4.196], [-3.038, 5.727, 4.196], [-7.596, 4.734, 4.484], [-4.557, 4.734, 4.484], [-1.519, 4.734, 4.484], [-9.115, 1.878, 5.034], [-6.08, 1.883, 5.028], [-3.033, 1.886, 5.032], [-7.611, 4.285, 6.275], [-4.547, 4.274, 6.273], [-1.513, 4.288, 6.274], [-9.12, 1.396, 6.786], [-6.069, 1.396, 6.785], [-3.033, 1.401, 6.79], [-4.55, 0.402, 7.05], [-1.52, 0.425, 7.154], [-7.597, 0.442, 7.157], [-6.075, 4.64, 7.403], [-9.12, 4.668, 7.42], [-3.035, 4.641, 7.422], [-6.092, 2.746, 8.076], [-3.005, 2.732, 8.114], [-9.126, 2.72, 8.124], [-1.534, 4.818, 8.832], [-7.599, 4.799, 8.845], [-4.534, 4.741, 8.862], [-7.625, 2.915, 9.421], [-4.551, 2.83, 9.449], [-1.498, 2.912, 9.475], [-4.56, 0.955, 9.682], [-1.562, 0.97, 9.979], [-7.534, 0.994, 9.982], [-1.506, 6.09, 10.242], [-4.653, 6.009, 10.253], [-7.477, 5.983, 10.318], [-6.099, 3.065, 10.67], [-9.11, 3.299, 10.708], [-3.037, 3.092, 10.741], [-5.786, 4.536, 11.785], [-6.864, 1.654, 11.819], [-2.418, 1.594, 11.872], [-10.042, 4.559, 11.896], [-3.365, 3.717, 12.504], [-4.79, 0.612, 12.552], [-7.979, 3.655, 12.592], [-0.279, 0.603, 12.629], [-4.124, 5.822, 13.313], [-8.612, 5.889, 13.317], [-5.609, 2.746, 13.473], [-1.04, 2.739, 13.514], [-3.335, 1.86, 14.173], [-1.839, 4.922, 14.178], [-6.396, 4.931, 14.184], [-7.89, 1.866, 14.208], [-4.109, 4.029, 14.96], [-8.674, 4.052, 15.002], [-5.642, 0.938, 15.036], [-1.107, 0.916, 15.039], [-4.886, 6.148, 15.831], [-9.452, 6.149, 15.838], [-6.405, 3.088, 15.858], [-1.855, 3.078, 15.857], [-4.131, 2.186, 16.617], [-8.694, 2.187, 16.613], [-7.171, 5.238, 16.631], [-2.62, 5.229, 16.634], [-1.86, 1.237, 17.457], [-6.416, 1.241, 17.454], [-4.89, 4.311, 17.443], [-9.45, 4.313, 17.445], [-2.63, 3.395, 18.273], [-7.189, 3.397, 18.273], [-4.148, 0.338, 18.257], [-8.707, 0.341, 18.258], [-4.921, 2.497, 19.076], [-9.478, 2.501, 19.074], [-7.966, 5.555, 19.088], [-3.407, 5.553, 19.086], [-2.64, 1.551, 19.917], [-7.205, 1.551, 19.914], [-5.684, 4.626, 19.9], [-10.235, 4.637, 19.898], [-3.403, 3.717, 20.693], [-7.97, 3.717, 20.699], [-4.93, 0.648, 20.673], [-0.366, 0.66, 20.676]]}, "structure_relaxed_in_r2scan": {"lattice_angstrom": [[-1.519, 6.128, 0.0], [-9.115, 0.0, 0.0], [2.38, 0.367, 36.571]], "species": ["Ni", "Ni", "Ni", "Ni", "W", "W", "W", "W", "Ni", "Ni", "Ni", "Ni", "Ni", "Ni", "Ni", "Ni", "Ni", "Ni", "Ni", "Ni", "O", "O", "O", "Ga", "Ga", "Ga", "O", "O", "O", "Ga", "Ga", "Ga", "O", "O", "O", "O", "O", "O", "Ga", "Ga", "Ga", "O", "O", "O", "Ga", "Ga", "Ga", "O", "O", "O", "O", "O", "O", "Ga", "Ga", "Ga", "O", "O", "O", "Ga", "Ga", "Ga", "O", "O", "O", "O", "O", "O", "Ga", "Ga", "Ga", "O", "O", "O", "Ga", "Ga", "Ga", "O", "O", "O", "O", "O", "O", "Ga", "Ga", "Ga", "O", "O", "O", "Ga", "Ga", "Ga", "O", "O", "O", "O", "O", "O", "Ga", "Ga", "Ga", "O", "O", "O", "Ga", "Ga", "Ga", "O", "O", "O", "O", "O", "O", "Ga", "Ga", "Ga", "O", "O", "O", "Ga", "Ga", "Ga", "O", "O", "O", "O", "O", "O", "Ga", "Ga", "Ga", "O", "O", "O", "Ga", "Ga", "Ga", "O", "O", "O", "Ni", "Ni", "Ni", "Ni", "Ni", "Ni", "Ni", "Ni", "Ni", "Ni", "Ni", "Ni", "W", "W", "W", "W", "Ni", "Ni", "Ni", "Ni", "Ni", "Ni", "Ni", "Ni", "Ni", "Ni", "Ni", "Ni", "Ni", "Ni", "Ni", "Ni", "W", "W", "W", "W", "Ni", "Ni", "Ni", "Ni", "Ni", "Ni", "Ni", "Ni", "Ni", "Ni", "Ni", "Ni"], "cartesian_positions_angstrom": [[-8.066, 2.422, -15.046], [-3.487, 2.439, -15.043], [-6.547, 5.43, -15.022], [-2.015, 5.476, -14.977], [-5.801, 1.499, -14.267], [-8.834, 4.552, -14.231], [-4.266, 4.571, -14.203], [-1.244, 1.518, -14.207], [-3.551, 0.621, -13.494], [-8.088, 0.604, -13.478], [-6.613, 3.562, -13.305], [-1.991, 3.681, -13.327], [-4.3, 2.76, -12.65], [-7.268, 5.803, -12.676], [-8.89, 2.76, -12.592], [-2.751, 5.781, -12.522], [-5.244, 4.92, -11.916], [-2.118, 1.791, -11.902], [-6.812, 1.67, -11.815], [-9.408, 4.925, -11.791], [-1.517, 0.268, -10.729], [-4.537, 0.052, -10.656], [-7.553, 0.269, -10.657], [-7.721, 3.494, -10.328], [-1.423, 3.47, -10.255], [-4.575, 3.417, -10.253], [-6.136, 2.358, -9.984], [-3.006, 2.393, -9.983], [-9.109, 2.402, -9.654], [-3.047, 0.452, -9.481], [-9.118, 0.528, -9.462], [-6.028, 0.441, -9.424], [-1.534, 4.745, -8.842], [-7.59, 4.683, -8.831], [-4.536, 4.67, -8.804], [-1.546, 0.631, -8.103], [-4.543, 0.641, -8.101], [-7.574, 0.616, -8.071], [-3.038, 4.852, -7.431], [-6.066, 4.829, -7.427], [-9.114, 4.854, -7.415], [-6.071, 2.927, -7.134], [-3.032, 2.941, -7.126], [-9.118, 2.966, -7.027], [-1.517, 1.963, -6.794], [-7.598, 1.968, -6.793], [-4.548, 1.97, -6.786], [-1.526, 5.213, -6.263], [-7.578, 5.199, -6.266], [-4.559, 5.2, -6.261], [-7.591, 1.492, -5.022], [-4.556, 1.496, -5.024], [-1.524, 1.488, -5.023], [-1.519, 4.751, -4.484], [-7.596, 4.751, -4.484], [-4.557, 4.751, -4.484], [-9.115, 3.757, -4.196], [-6.076, 3.757, -4.196], [-3.038, 3.757, -4.196], [-9.115, 1.848, -3.866], [-6.076, 1.848, -3.866], [-3.038, 1.848, -3.866], [-1.519, 6.085, -3.178], [-7.596, 6.085, -3.178], [-4.557, 6.085, -3.178], [-7.596, 2.013, -2.462], [-4.557, 2.013, -2.462], [-1.519, 2.013, -2.462], [-7.596, 0.123, -1.775], [-4.557, 0.123, -1.775], [-1.519, 0.123, -1.775], [-9.115, 4.341, -1.445], [-6.076, 4.341, -1.445], [-3.038, 4.341, -1.445], [-7.596, 3.348, -1.156], [-4.557, 3.348, -1.156], [-1.519, 3.348, -1.156], [-9.115, 0.476, -0.616], [-6.076, 0.476, -0.616], [-3.038, 0.476, -0.616], [-7.596, 2.88, 0.616], [-4.557, 2.88, 0.616], [-1.519, 2.88, 0.616], [-9.115, 0.008, 1.156], [-6.076, 0.008, 1.156], [-3.038, 0.008, 1.156], [-9.115, 5.143, 1.445], [-6.076, 5.143, 1.445], [-3.038, 5.143, 1.445], [-9.115, 3.233, 1.775], [-6.076, 3.233, 1.775], [-3.038, 3.233, 1.775], [-9.115, 1.343, 2.462], [-6.076, 1.343, 2.462], [-3.038, 1.343, 2.462], [-7.596, 3.399, 3.178], [-4.557, 3.399, 3.178], [-1.519, 3.399, 3.178], [-7.596, 1.509, 3.866], [-4.557, 1.509, 3.866], [-1.519, 1.509, 3.866], [-9.115, 5.727, 4.196], [-6.076, 5.727, 4.196], [-3.038, 5.727, 4.196], [-7.596, 4.734, 4.484], [-4.557, 4.734, 4.484], [-1.519, 4.734, 4.484], [-9.116, 1.86, 5.024], [-6.082, 1.864, 5.022], [-3.034, 1.867, 5.024], [-7.614, 4.284, 6.265], [-4.551, 4.271, 6.263], [-1.518, 4.284, 6.261], [-9.126, 1.386, 6.786], [-6.075, 1.387, 6.792], [-3.042, 1.392, 6.794], [-4.556, 0.389, 7.025], [-1.527, 0.414, 7.126], [-7.603, 0.428, 7.133], [-6.078, 4.629, 7.415], [-9.127, 4.655, 7.426], [-3.04, 4.631, 7.431], [-6.1, 2.74, 8.069], [-3.013, 2.724, 8.103], [-9.132, 2.714, 8.102], [-1.542, 4.813, 8.804], [-7.605, 4.8, 8.83], [-4.544, 4.738, 8.842], [-7.647, 2.915, 9.423], [-4.557, 2.828, 9.46], [-1.513, 2.903, 9.483], [-4.566, 0.955, 9.652], [-1.555, 0.964, 9.983], [-7.541, 0.997, 9.981], [-1.506, 6.067, 10.252], [-4.658, 6.013, 10.256], [-7.474, 5.99, 10.326], [-6.124, 3.085, 10.656], [-9.136, 3.306, 10.659], [-3.045, 3.089, 10.728], [-5.796, 4.558, 11.789], [-6.871, 1.684, 11.813], [-2.452, 1.565, 11.902], [-9.968, 4.562, 11.916], [-3.341, 3.702, 12.521], [-4.797, 0.595, 12.591], [-7.942, 3.677, 12.669], [-0.272, 0.596, 12.648], [-4.101, 5.803, 13.325], [-8.594, 5.92, 13.302], [-5.6, 2.752, 13.477], [-1.023, 2.734, 13.494], [-3.33, 1.838, 14.206], [-1.828, 4.913, 14.202], [-6.375, 4.931, 14.228], [-7.888, 1.856, 14.264], [-4.08, 4.008, 14.974], [-8.661, 4.054, 15.018], [-5.623, 0.933, 15.043], [-1.088, 0.917, 15.041], [-4.869, 6.132, 15.846], [-9.445, 6.139, 15.856], [-6.4, 3.089, 15.866], [-1.843, 3.076, 15.858], [-4.116, 2.177, 16.644], [-8.685, 2.186, 16.644], [-7.166, 5.239, 16.661], [-2.607, 5.226, 16.659], [-1.849, 1.238, 17.463], [-6.408, 1.248, 17.466], [-4.885, 4.299, 17.455], [-9.444, 4.308, 17.464], [-2.616, 3.39, 18.288], [-7.176, 3.396, 18.296], [-4.136, 0.327, 18.272], [-8.696, 0.333, 18.281], [-4.904, 2.475, 19.103], [-9.463, 2.485, 19.105], [-7.946, 5.552, 19.114], [-3.387, 5.543, 19.104], [-2.626, 1.537, 19.924], [-7.196, 1.546, 19.925], [-5.664, 4.611, 19.907], [-10.224, 4.624, 19.91], [-3.384, 3.711, 20.713], [-7.962, 3.718, 20.722], [-4.91, 0.633, 20.703], [-0.353, 0.647, 20.711]]}}], "notes_on_the_results": {"notes": ["the valence edge is the highest level on the k-mesh, without spin–orbit coupling, so the gap and the hole barrier may be a little over this method's converged values"]}, "run_times": ["structure search with the learned potential PET-MAD, 2 runs (188 atoms): 1,235 to 1,273 s each on 16 vCPUs (AMD EPYC).", "r²SCAN relaxation, 2 runs (188 atoms): 412 to 488 s each on 16 vCPUs (AMD EPYC).", "r²SCAN single point (188 atoms): 1,651 s on 16 vCPUs (AMD EPYC).", "r²SCAN single point (188 atoms): 498 s on 16 vCPUs (Intel Xeon)."]}